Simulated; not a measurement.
{"formula": "Ba(OCN)I", "space_group": "Pnma", "property": "phonon spectrum", "method": {"name": "harmonic phonons by finite displacements in r²SCAN", "program": "The DFT code for the forces and phonopy 4.13 for the interpolation, with our own scripts for the force constants and sums", "known_error": "In our tests of r²SCAN on insulators without moments, the highest optical frequency at Γ, without any longitudinal shift, was typically 1.3% from the measured one (91 crystals) and the entropy at 298 K 1.2% (62), with nine in ten within about 6 and 4%, but one soft polar mode was 30% too low."}, "notes": ["The force constants are from frozen waves at 8 distinct wavevectors, on a superlattice that is at least 9 Å across.", "The LO–TO splitting is from Born charges and ε∞ found by perturbation theory with r²SCAN.", "The optical frequencies at Γ are without the shift of the longitudinal modes.", "On a superlattice under 10 Å across the displacements may be off by 5% or more, since it has few of the long waves on which they rest.", "The sums over the modes are given whether or not the crystal survives to each temperature, and leave out anharmonicity and thermal expansion.", "An instability between the calculated wavevectors could be missed, as could a weak one to a uniform strain.", "The Debye temperature is that of a Debye spectrum with the same mean frequency, and can lie far from the usual one, which rests on the sound waves.", "The dispersion's lines are in the reciprocal axes of the conventional cell, and run from Γ up to the wave that doubles the primitive cell. A point with * is interpolated, which is least sure for the lowest branches, and can make a real mode imaginary. At ζ = 0 the longitudinal modes have their shift for that direction. On a superlattice under 10 Å across, a low mode with * can be off by half or more, as one was in our test of HfVGe.", "Wavevectors q are in the reciprocal axes of the conventional cell.", "The values leave out spin–orbit coupling.", "The remaining notes are on the crystal's structure and ground state.", "The gap in r²SCAN is typically 20 to 30% too narrow, by our tests.", "With spin–orbit coupling a gap in r²SCAN is usually too narrow, so it needn't be nearer the real one than the gap without."], "structure": {"cell": {"a": 8.58, "b": 4.652, "c": 11.952}, "sites": [["Ba", "4c", 0.2375, 0.25, 0.1517], ["C", "4c", 0.1174, 0.25, 0.4489], ["O", "4c", 0.069, 0.25, 0.3538], ["N", "4c", 0.1627, 0.25, 0.5427], ["I", "4c", 0.0904, 0.25, 0.8567]], "relaxed_in": "r²SCAN", "starting_structure": "a calculated one from the Open Quantum Materials Database"}, "values": {"has_imaginary_modes": false, "highest_frequency_cm-1": 2288, "optical_frequencies_at_gamma_cm-1": [42, 43, 47, 54, 55, 55, 62, 64, 65, 65, 69, 71, 72, 75, 76, 82, 83, 89, 90, 95, 111, 123, 128, 135, 136, 142, 145, 156, 157, 167, 168, 169, 176, 184, 191, 199, 200, 210, 210, 217, 219, 618, 618, 623, 623, 627, 628, 632, 632, 1292, 1293, 1294, 1295, 2215, 2224, 2251, 2278], "highest_longitudinal_frequency_at_gamma_cm-1": 2288, "frequencies_at_zone_boundary_cm-1": {"q = (0, 0, 1/2)": [24, 24, 25, 25, 48, 48, 54, 54, 62, 62, 64, 64, 64, 64, 73, 73, 78, 78, 82, 82, 94, 94, 96, 96, 125, 125, 136, 136, 146, 146, 157, 157, 166, 166, 183, 183, 198, 198, 199, 199, 210, 210, 218, 218, 618, 618, 623, 623, 627, 627, 632, 632, 1293, 1293, 1295, 1295, 2219, 2219, 2283, 2283], "q = (1/2, 0, 0)": [32, 32, 34, 34, 49, 49, 49, 49, 56, 56, 63, 63, 66, 66, 72, 72, 72, 72, 78, 78, 91, 91, 110, 110, 126, 126, 136, 136, 152, 152, 159, 159, 165, 165, 178, 178, 190, 190, 202, 202, 210, 210, 218, 218, 621, 621, 623, 623, 628, 628, 632, 632, 1293, 1293, 1294, 1294, 2219, 2219, 2264, 2264], "q = (1/2, 0, 1/2)": [38, 38, 42, 42, 44, 44, 44, 44, 61, 61, 66, 66, 66, 66, 70, 70, 75, 75, 77, 77, 88, 88, 105, 105, 126, 126, 136, 136, 150, 150, 157, 157, 168, 168, 183, 183, 193, 193, 199, 199, 210, 210, 218, 218, 620, 620, 623, 623, 628, 628, 632, 632, 1293, 1293, 1294, 1294, 2220, 2220, 2267, 2267], "q = (0, 1/2, 1/2)": [52, 52, 56, 56, 62, 62, 62, 62, 62, 62, 66, 66, 69, 69, 70, 70, 74, 74, 80, 80, 93, 93, 113, 113, 122, 122, 124, 124, 157, 157, 159, 159, 164, 164, 165, 165, 181, 181, 185, 185, 233, 233, 238, 238, 618, 618, 618, 618, 634, 634, 635, 635, 1292, 1292, 1293, 1293, 2228, 2228, 2232, 2232], "q = (1/2, 1/2, 0)": [54, 54, 54, 54, 60, 60, 60, 60, 63, 63, 63, 63, 70, 70, 70, 70, 80, 80, 80, 80, 102, 102, 102, 102, 123, 123, 123, 123, 158, 158, 158, 158, 164, 164, 164, 164, 183, 183, 183, 183, 236, 236, 236, 236, 618, 618, 618, 618, 634, 634, 634, 634, 1293, 1293, 1293, 1293, 2230, 2230, 2230, 2230], "q = (1/2, 1/2, 1/2)": [54, 54, 54, 54, 58, 58, 58, 58, 63, 63, 63, 63, 69, 69, 69, 69, 79, 79, 79, 79, 105, 105, 105, 105, 122, 122, 122, 122, 158, 158, 158, 158, 165, 165, 165, 165, 183, 183, 183, 183, 235, 235, 235, 235, 618, 618, 618, 618, 634, 634, 634, 634, 1293, 1293, 1293, 1293, 2230, 2230, 2230, 2230], "q = (0, 1/2, 0)": [55, 55, 58, 58, 59, 59, 61, 61, 63, 63, 66, 66, 71, 71, 72, 72, 72, 72, 76, 76, 101, 101, 104, 104, 123, 123, 124, 124, 157, 157, 159, 159, 164, 164, 164, 164, 182, 182, 185, 185, 232, 232, 239, 239, 618, 618, 618, 618, 634, 634, 635, 635, 1292, 1292, 1293, 1293, 2227, 2227, 2232, 2232]}, "dispersion_cm-1": {"(ζ, 0, 0)": {"ζ = 0": [0, 0, 0, 42, 43, 47, 53, 55, 55, 62, 64, 65, 65, 69, 71, 72, 75, 76, 83, 89, 90, 95, 100, 111, 123, 128, 135, 136, 145, 156, 157, 157, 167, 168, 169, 184, 187, 191, 200, 205, 209, 210, 217, 219, 618, 623, 623, 624, 627, 627, 632, 632, 1293, 1293, 1294, 1295, 2215, 2224, 2251, 2284], "ζ = 1/4*": [17, 18, 30, 42, 44, 45, 49, 51, 53, 63, 64, 65, 67, 68, 71, 72, 74, 75, 79, 83, 91, 97, 100, 113, 124, 127, 135, 136, 148, 155, 157, 158, 165, 166, 173, 183, 188, 191, 201, 204, 209, 210, 217, 219, 619, 623, 623, 623, 627, 628, 632, 632, 1293, 1293, 1294, 1295, 2216, 2222, 2254, 2277], "ζ = 1/2": [32, 32, 34, 34, 49, 49, 49, 49, 56, 56, 63, 63, 66, 66, 72, 72, 72, 72, 78, 78, 91, 91, 110, 110, 126, 126, 136, 136, 152, 152, 159, 159, 165, 165, 178, 178, 190, 190, 202, 202, 210, 210, 218, 218, 621, 621, 623, 623, 628, 628, 632, 632, 1293, 1293, 1294, 1294, 2219, 2219, 2264, 2264]}, "(0, ζ, 0)": {"ζ = 0": [0, 0, 0, 42, 43, 47, 53, 55, 55, 62, 64, 65, 65, 69, 71, 72, 76, 82, 83, 89, 90, 91, 95, 111, 123, 135, 136, 140, 142, 145, 156, 157, 167, 168, 169, 176, 184, 191, 199, 200, 209, 210, 219, 244, 618, 618, 623, 627, 627, 629, 632, 632, 1293, 1293, 1294, 1295, 2215, 2224, 2251, 2278], "ζ = 1/4*": [31, 33, 49, 54, 55, 57, 58, 59, 62, 64, 65, 70, 70, 71, 73, 74, 77, 77, 81, 84, 89, 90, 93, 106, 125, 127, 127, 133, 153, 153, 156, 157, 165, 166, 167, 167, 182, 184, 190, 192, 221, 227, 233, 240, 617, 617, 621, 622, 631, 633, 633, 634, 1292, 1292, 1293, 1294, 2218, 2222, 2242, 2258], "ζ = 1/2": [55, 55, 58, 58, 59, 59, 61, 61, 63, 63, 66, 66, 71, 71, 72, 72, 72, 72, 76, 76, 101, 101, 104, 104, 123, 123, 124, 124, 157, 157, 159, 159, 164, 164, 164, 164, 182, 182, 185, 185, 232, 232, 239, 239, 618, 618, 618, 618, 634, 634, 635, 635, 1292, 1292, 1293, 1293, 2227, 2227, 2232, 2232]}, "(0, 0, ζ)": {"ζ = 0": [0, 0, 0, 42, 43, 47, 54, 55, 55, 62, 64, 65, 65, 69, 71, 72, 75, 82, 83, 84, 90, 95, 95, 111, 123, 128, 135, 136, 142, 148, 156, 157, 167, 168, 176, 184, 191, 199, 200, 207, 209, 210, 217, 219, 618, 619, 623, 623, 627, 627, 632, 632, 1293, 1294, 1295, 1296, 2215, 2224, 2278, 2288], "ζ = 1/4*": [12, 13, 25, 36, 37, 51, 55, 56, 60, 62, 63, 63, 65, 67, 70, 72, 75, 81, 81, 88, 89, 94, 95, 105, 124, 127, 135, 136, 144, 147, 156, 157, 167, 167, 179, 184, 193, 199, 200, 204, 210, 210, 217, 219, 618, 619, 623, 623, 627, 627, 632, 632, 1293, 1294, 1295, 1296, 2216, 2222, 2280, 2287], "ζ = 1/2": [24, 24, 25, 25, 48, 48, 54, 54, 62, 62, 64, 64, 64, 64, 73, 73, 78, 78, 82, 82, 94, 94, 96, 96, 125, 125, 136, 136, 146, 146, 157, 157, 166, 166, 183, 183, 198, 198, 199, 199, 210, 210, 218, 218, 618, 618, 623, 623, 627, 627, 632, 632, 1293, 1293, 1295, 1295, 2219, 2219, 2283, 2283]}}, "density_of_states": {"bin_width_cm-1": 200, "percent_of_modes": [66, 7, 0, 13, 0, 0, 7, 0, 0, 0, 0, 7]}, "mean_frequency_cm-1": 404, "mean_frequency_by_element_cm-1": {"Ba": 83, "C": 867, "O": 454, "N": 548, "I": 66}, "debye_temperature_of_the_mean_frequency_K": 775, "widest_gap_cm-1": 919, "branch_groups": [{"branches": 24, "range_cm-1": [0, 113], "kinetic_energy_percent": {"I": 49, "Ba": 45}}, {"branches": 20, "range_cm-1": [122, 244], "kinetic_energy_percent": {"O": 39, "N": 37, "C": 16}}, {"branches": 8, "range_cm-1": [617, 635], "kinetic_energy_percent": {"C": 69, "N": 16, "O": 14}}, {"branches": 4, "range_cm-1": [1292, 1296], "kinetic_energy_percent": {"O": 54, "N": 44}}, {"branches": 4, "range_cm-1": [2215, 2288], "kinetic_energy_percent": {"C": 70, "N": 23}}], "zero_point_energy_meV_per_atom": 75.1, "vibrational_free_energy_meV_per_atom": {"50 K": 74, "100 K": 69, "200 K": 48, "298 K": 19, "600 K": -107, "1000 K": -328}, "vibrational_entropy_J_per_K_mol_atoms": {"50 K": 5.7, "100 K": 13.8, "200 K": 25.0, "298 K": 32.5, "600 K": 47.0, "1000 K": 58.5}, "isochoric_heat_capacity_J_per_K_mol_atoms": {"50 K": 8.9, "100 K": 14.3, "200 K": 17.8, "298 K": 19.5, "600 K": 21.9, "1000 K": 23.4}, "isochoric_specific_heat_at_298_K_J_per_g_K": 0.318, "mean_on_site_force_constant_N_per_m": {"Ba": 69, "C": 970, "O": 447, "N": 570, "I": 35}, "rms_displacement_along_one_axis_at_298_K_Å": {"Ba": 0.118, "C": 0.125, "O": 0.147, "N": 0.14, "I": 0.132}, "rms_displacement_along_one_axis_at_0_K_Å": {"Ba": 0.042, "C": 0.066, "O": 0.075, "N": 0.074, "I": 0.047}, "rms_displacement_by_axis_at_298_K_Å": {"Ba": {"a": 0.119, "b": 0.114, "c": 0.121}, "C": {"a": 0.126, "b": 0.13, "c": 0.118}, "O": {"a": 0.14, "b": 0.173, "c": 0.123}, "N": {"a": 0.159, "b": 0.137, "c": 0.121}, "I": {"a": 0.133, "b": 0.131, "c": 0.131}}}, "ground_state": {"method": "r²SCAN", "program": "dft", "energy_above_hull_meV_per_atom": 45, "magnetic_order": "none"}, "notes_on_the_results": {"notes": ["The zone's boundary is listed only where a wave doubles the cell. The softest mode there has 46% of its kinetic energy on Ba and 42% on I, and moves the atoms mostly along a."]}, "run_times": {"this_property": ["r²SCAN single point (20 atoms, 32 k-points): 19 s on 4 vCPUs (AMD EPYC).", "r²SCAN single point, 82 runs: from 7 s (20 atoms, 32 k-points) to 24 s (40 atoms, 16 k-points) on 16 vCPUs (AMD EPYC), summing to 23 min.", "r²SCAN DFPT permittivity and Born charges with their ground state (20 atoms, 24 k-points, further k-points of its own for the field's response): 27 s on 16 vCPUs (AMD EPYC).", "phonopy, phonon spectrum and thermal properties from given force constants (20 atoms): 4 s on 4 vCPUs (AMD EPYC).", "phonopy, phonon density of states from given force constants (20 atoms): 2 s on 4 vCPUs (AMD EPYC).", "phonopy, phonon dispersion from given force constants (20 atoms): 2 s on 4 vCPUs (AMD EPYC).", "Together these used 6.3 vCPU-hours."]}}